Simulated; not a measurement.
{"formula": "Hf2MoO6", "space_group": "P-1", "property": "refractive index and optical absorption", "method": {"name": "r²SCAN+U by independent particles, moved to HSE06's gap, without excitons, local fields, phonons or spin–orbit coupling", "program": "dft", "known_error": "We have no test on magnets, and in our tests on 54 other crystals with direct gaps over 1.2 eV, it missed the refractive index measured below the gap by 3% on average."}, "notes": ["Those differ slightly, which adds to the error of any difference between the runs, and can by itself fail a check.", "In a magnet one shift for all transitions is crude, and those within an ion's own shell, which colour many such crystals, are missing.", "The onsets share the error of HSE06's gap. In our one test on a magnet of a 4d or 5d metal HSE06's gap was about 2 eV wider than the measured one, and in 44 magnetic insulators of 3d metals it missed by 0.7 eV on average.", "Coordinates of k are in the reciprocal axes of the conventional cell.", "The remaining notes are on the crystal's structure and ground state.", "The gap in r²SCAN+U may be too narrow, but a U on Mo or W can also open a gap in a crystal that is really a metal.", "r²SCAN+U can choose the wrong magnetic order, or give one to a crystal that really has none."], "caution": "Some of these results are doubtful; see the notes after them.", "values": {"refractive_index_at_long_wavelengths": 2.34, "electronic_permittivity": 5.48, "refractive_index_at_589_nm": 2.6, "refractive_index_at_589_nm_by_polarisation": {"at 31° from b": 2.29, "at 15° from c": 2.45, "at 17° from a": 3.06}, "birefringence_at_long_wavelengths": 0.299, "birefringence_at_589_nm": 0.767, "abbe_number": null, "onset_of_direct_absorption_at_1_per_μm_eV": 1.87, "onset_above_band_gap_eV": 0.04, "onset_of_direct_absorption_at_10_per_μm_eV": 3.64, "direct_absorption_at_589_nm_per_μm": 6.1, "efficiency_of_an_ideal_solar_cell_0.5_μm_thick_by_direct_absorption_percent": 20.9}, "structure": {"cell": {"a": 3.314, "b": 4.043, "c": 7.915, "alpha": 75.58, "beta": 78.78, "gamma": 89.8}, "sites": [["Hf", "2i", 0.3222, 0.328, 0.3442], ["Mo", "1a", 0, 0, 0], ["O", "2i", 0.1175, 0.7941, 0.7888], ["O", "2i", 0.266, 0.7556, 0.4641], ["O", "2i", 0.4236, 0.7302, 0.1182]], "relaxed_in": "r²SCAN+U (U = 2.7 eV on Mo)", "starting_structure": "a calculated one from the Alexandria database"}, "ground_state": {"method": "r²SCAN+U", "program": "dft", "energy_above_hull_meV_per_atom": 76, "magnetic_order": "ferromagnetic", "kind_of_order_is_decided_in_this_method": false}, "notes_on_the_results": {"notes": ["Every transition is moved up by 0.28 eV, which makes the least direct gap 1.85 eV, as in HSE06. The band gap in HSE06 is 1.83 eV, and without phonons nothing is absorbed between the two.", "The transition across r²SCAN+U's least direct gap, at a point near k = (0.23, 0.12, −0.12), is weak: its Kane energy 2|p|²/m is 0.34 eV, as a mean over polarisations. No transition at that point up to 3.0 eV higher has a mean Kane energy of 1 eV.", "Some polarisation reaches 1 per μm at 1.85 eV, but from 2.79 to 3.38 eV none does, and only at 3.64 eV do they all. The first polarisation lies at 21° from a and the last at 36° from a, 55° apart. In between, the strongest absorption falls back to 0.47 per μm, at 3.16 eV.", "Up to 9 eV, the mean ε₂, smoothed, has peaks of 1.9 at 2.2 eV and 2.7 at 4.9 eV.", "Light of 589 nm lies above the direct gap, so the index there is the real part of a complex one, which we haven't tested and which can change fast with the wavelength. The mean index doesn't rise from 656 nm to 486, where it is 2.61 and 2.17, so it has no Abbe number.", "The mean indices, the absorption, its onsets and the efficiency are from n and k averaged over the three principal polarisations, whose permittivities are the eigenvalues of the complex tensor. The electronic permittivity is the mean of those eigenvalues in the static limit, and so needn't be the mean index squared. At 589 nm the three polarisations have indices of 2.29, 2.45 and 3.06, and coefficients 4πk/λ of 0.28, 0.52 and 18 per μm. The onsets that are given for single polarisations are for linear ones, which needn't be these. Where the polarisations differ much, a real film or powder can be far from their mean, depending on its grains' size and orientation.", "Sunlight (AM1.5G) offers 18.8 mA/cm² above the band gap of 1.83 eV, of which a film 500 nm thick on a mirror, with no reflection at its front, absorbs 14.9. With only the radiative loss of a perfect absorber with that gap, a film's efficiency would be 20.9%.", "A weaker band lies below the main absorption, and the onset at 1 per μm may be either's.", "HSE06 can hold up moments and open a false gap in a compound of a 4d or 5d metal that is really a metal, as many ruthenates and molybdates are.", "The remaining notes are on the crystal's structure and ground state.", "The magnetic order is undecided, since the lowest states are too close to rank with confidence.", "The gap depends on the order: in r²SCAN+U and on the same k-points, another state, with opposed spins and no net moment, has a gap that is 0.16 eV wider.", "A U works against bonds between atoms of Mo or W, and favours moments in their place: in our tests with r²SCAN, it removed the pairs of MoO₂'s measured structure, and took the real La₂Mo₂O₇ from 9 to 67 meV per atom above the hull. Here such atoms have moments and lie near enough to bond, so those moments, the structure and any gap may be false, and the crystal may seem more stable than it is."]}, "run_times": {"this_property": ["HSE06 single point with band energies (9 atoms, 96 k-points, bands at 7 k-points, spin-polarised): 38 s on 16 vCPUs (AMD EPYC).", "PBEsol+U single point, 2 runs (9 atoms, 32 k-points, spin-polarised): 6 s each on 4 vCPUs (AMD EPYC).", "PBEsol+U search for the lowest filling of the orbitals (9 atoms, 32 k-points, spin-polarised, light settings): 17 s on 4 vCPUs (AMD EPYC).", "HSE06 single point with band energies (9 atoms, 96 k-points, bands at 7 k-points, spin-polarised): 3.2 min on 16 vCPUs (AMD EPYC).", "r²SCAN+U single point with independent-particle optics, 2 runs (9 atoms, 384 k-points, spin-polarised): 45 s (1 k-point for the optics, 28 empty bands) and 5.5 min (40 empty bands) on 16 vCPUs (AMD EPYC).", "Together these used 2.7 vCPU-hours."]}}